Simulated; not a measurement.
{"material": "amorphous SiO₂/largely crystalline HfO₂ with an oxide layer of Ba, at 3.6×10¹⁴ cations/cm²", "family": "thinner and thicker dipole layers between amorphous silica and largely crystalline hafnia", "design": {"dopant": "Ba", "codopant": null, "share": 50, "cations": 4}, "added_cations_1e14_per_cm2": {"Ba": 3.63}, "method": "Learned potentials made this structure. NEP89 quenched the two films, and PET-MAD relaxed them, and then, with every mass set to 25 u, melted the middle of the stack at 5000 K, held it at 3200 K for 4.5 ps, cooled it to 1400 K in 9 ps and then to 100 K, and relaxed it. r²SCAN at 500 eV (PAW, Γ point, dipole correction) then relaxed it for up to 12 steps, towards 0.12 eV/Å. Atoms tagged 0 stayed where the potentials put them, and those tagged 2 moved as one body. The undoped stacks' and crystalline oxides' values were calculated beforehand in the DFT code, with the same PAW files. A threshold shift is the vacuum step of a blank, which is the same stack with a layer of HfO₂, less this stack's. The blank's layer has as many cations as this one. What HSE06 adds to the blank is taken from a blank with eight. No cell was tested for whether bonds still join the silica to the hafnia.", "check_against_measurements": "At this dose the method failed its check. With La, Al and Y, mean shifts from the blank were 0.165 V off, where predicting no shift gives 0.166, though the three came out in the measured order. From the stack with no layer, which wasn't the check's zero, they were 0.05 V off. The measured values were interpolated or scaled from other doses, and the other elements and quantities are unchecked at this one. No measured shift was compared for Ba.", "limits": "There is no silicon channel, gate metal or fixed charge, and the layer was put at the interface by hand. The potentials have no explicit long-range electrostatics. PET-MAD's energies favour large dipoles more than r²SCAN's do, so it probably exaggerates differences between layers. The slab's free faces can set its gap. The melt's height is fixed by an assumed volume for each oxide, which the added thickness mostly repeats.", "note": "This is one small glass. Its step scatters from glass to glass by 0.6 to 1.2 V, depending on the layer, so only the mean of many is a prediction. A state's shares are as the DFT code divides it among the atoms, and another division would give other shares.", "zero_of_the_shifts": "The blank only adds HfO₂ to HfO₂, which should shift nothing, yet its vacuum step lies 0.21 ± 0.05 V from that of the stack with no layer, for an unknown cause. So the zero of these shifts is unsure by about that much, and those from the blank were mostly more negative than the measured ones.", "threshold_shift_of_all_cells_V": {"mean": -0.871, "standard_error": 0.087, "cells": 127, "mean_from_the_stack_with_no_layer": -0.658}, "r2SCAN": {"vacuum_step_hafnia_less_silica_eV": -1.42, "slab_gap_eV": 3.786, "highest_filled_state_shares": {"Si": 0.04, "O": 0.95, "Hf": 0.0, "Ba": 0.01}, "lowest_empty_state_shares": {"Si": 0.0, "O": 0.4, "Hf": 0.6, "Ba": 0.0}, "threshold_shift_V": -0.519, "largest_force_left_eV_per_angstrom": 1.469, "dopants": {"Ba": {"effective_coordination_number": 5.43, "oxygen_bond_angstrom": 2.724, "share_of_its_oxygens_on_Si": 0.7, "share_of_its_oxygens_on_Hf": 0.52}}, "Si_O_Si_bridges": 43, "oxygens_on_one_Si": 10, "O_O_bonds": 0}, "structure_from_the_learned_potentials": {"cell_angstrom": [10.5, 10.5, 28.0], "elements": "Si O O Si O O O O O O O O O O Si O O O O Si O Si O Si O O O Si O O Si O Si Si O O O O O Si O O Si Si Si Si Si O O O O O O Si Si O O O Si Si Si Si O O O O O O Si Si O O O O O Hf O O Hf Hf O O O Hf Hf O Hf O Hf O O Hf O O O O O O O O O O Hf Hf O Hf O Hf Hf Hf O O Hf O O O O O O O O Hf O O O O O O Hf O O Hf O Hf Hf O Hf O Hf Hf Hf O O O Ba O Ba O O Ba O Ba", "tags": "01100000110010110111111101010010011001101110101111100110110000110000011012222112121222122211122222122121112111112111221112112121122211112221212211111111", "positions_angstrom": [[5.218, 5.362, 7.944], [1.351, 6.043, 11.381], [8.373, 3.756, 9.314], [4.324, 3.213, 6.056], [1.137, 1.319, 5.871], [6.629, 0.207, 6.074], [0.399, 10.289, 8.025], [4.559, 6.758, 7.385], [0.486, 4.314, 9.448], [3.358, 1.703, 12.505], [2.836, 3.386, 5.414], [2.194, 7.564, 6.601], [0.9, 7.988, 9.763], [7.838, 1.337, 8.191], [0.998, 2.813, 9.152], [9.415, 6.161, 10.02], [4.456, 1.588, 6.184], [9.382, 9.44, 10.059], [7.514, 8.796, 15.145], [8.628, 2.234, 14.82], [5.466, 5.34, 9.553], [4.685, 9.644, 9.379], [4.117, 0.083, 10.638], [7.151, 2.233, 12.028], [0.028, 6.51, 5.453], [0.504, 10.248, 12.137], [10.154, 7.907, 7.606], [0.143, 6.927, 10.76], [5.563, 3.87, 5.179], [4.366, 4.037, 7.478], [2.85, 2.877, 11.517], [4.326, 9.26, 6.233], [7.028, 4.199, 5.881], [9.517, 4.874, 9.052], [9.98, 7.748, 11.972], [3.38, 8.829, 8.597], [7.637, 2.713, 6.09], [5.503, 8.502, 10.068], [5.937, 1.203, 12.362], [1.472, 2.885, 6.15], [2.486, 6.207, 13.707], [8.534, 9.559, 12.824], [8.769, 9.57, 14.458], [0.607, 7.782, 6.283], [1.365, 5.321, 12.877], [0.201, 0.11, 6.404], [9.749, 9.383, 11.724], [4.931, 5.528, 12.18], [10.051, 2.813, 15.421], [8.143, 2.587, 13.282], [4.057, 9.829, 13.227], [1.792, 2.91, 7.742], [9.182, 0.542, 6.093], [5.313, 4.536, 10.96], [8.578, 2.129, 9.378], [9.522, 5.233, 7.503], [6.567, 3.669, 11.506], [1.872, 2.299, 10.391], [10.381, 8.952, 8.839], [7.81, 1.194, 6.589], [5.103, 0.162, 6.626], [3.623, 8.076, 7.172], [10.16, 1.915, 9.147], [8.045, 1.628, 10.814], [5.194, 0.178, 8.233], [0.514, 9.245, 5.569], [6.644, 5.122, 7.176], [0.252, 3.848, 5.677], [9.777, 5.136, 5.915], [4.455, 0.489, 12.204], [2.154, 3.894, 12.578], [8.309, 4.967, 5.194], [7.405, 2.702, 15.745], [5.419, 8.523, 20.996], [5.42, 5.804, 20.811], [1.922, 7.059, 22.393], [1.921, 5.805, 20.811], [3.736, 7.172, 18.529], [8.922, 5.983, 18.626], [5.417, 1.803, 22.385], [5.643, 9.754, 17.1], [3.667, 0.51, 22.749], [3.624, 10.364, 19.045], [7.168, 9.641, 21.282], [0.169, 4.396, 21.299], [1.916, 3.278, 21.003], [4.205, 5.286, 14.082], [7.165, 2.951, 22.819], [8.916, 1.803, 22.387], [8.918, 3.282, 21.006], [1.534, 10.096, 16.839], [3.632, 3.628, 17.174], [7.352, 1.812, 18.623], [7.168, 8.205, 22.815], [1.912, 0.555, 20.798], [8.923, 5.81, 20.818], [8.915, 0.556, 20.798], [1.921, 8.525, 20.995], [1.84, 4.762, 17.075], [0.166, 2.95, 22.821], [5.417, 0.552, 20.797], [3.63, 4.609, 19.107], [3.668, 4.393, 21.292], [1.783, 0.597, 18.522], [0.148, 4.655, 19.079], [5.298, 6.035, 18.776], [3.67, 8.207, 22.814], [1.904, 6.205, 18.547], [6.939, 3.438, 17.525], [0.248, 3.505, 17.29], [1.69, 7.355, 16.853], [5.457, 4.799, 17.189], [5.42, 7.057, 22.394], [7.173, 4.658, 19.211], [10.143, 8.85, 14.994], [2.152, 2.248, 17.4], [7.165, 0.509, 22.754], [3.672, 5.762, 22.766], [8.944, 7.223, 16.925], [7.203, 9.805, 19.165], [10.411, 1.896, 18.442], [3.67, 9.642, 21.278], [8.846, 4.451, 17.241], [6.971, 7.135, 18.47], [7.17, 5.762, 22.772], [3.851, 3.723, 15.217], [8.92, 8.528, 21.004], [0.2, 9.866, 19.132], [8.94, 0.6, 18.781], [5.419, 3.278, 21.0], [0.177, 5.763, 22.775], [1.915, 1.803, 22.386], [5.142, 6.609, 15.001], [5.512, 0.52, 18.623], [7.351, 8.686, 17.197], [8.928, 9.897, 17.221], [0.17, 9.644, 21.28], [0.164, 0.509, 22.755], [8.922, 7.06, 22.4], [0.152, 8.532, 17.102], [7.168, 4.396, 21.297], [0.106, 7.202, 18.829], [3.666, 2.951, 22.815], [0.174, 8.206, 22.814], [3.731, 8.567, 15.799], [8.924, 0.647, 14.82], [8.521, 6.269, 14.414], [5.052, 2.249, 17.707], [10.46, 5.177, 13.528], [3.502, 7.852, 11.48], [4.072, 3.532, 10.716], [1.308, 0.804, 14.211]]}, "structure_after_r2SCAN": {"cell_angstrom": [10.5, 10.5, 28.0], "elements": "Si O O Si O O O O O O O O O O Si O O O O Si O Si O Si O O O Si O O Si O Si Si O O O O O Si O O Si Si Si Si Si O O O O O O Si Si O O O Si Si Si Si O O O O O O Si Si O O O O O Hf O O Hf Hf O O O Hf Hf O Hf O Hf O O Hf O O O O O O O O O O Hf Hf O Hf O Hf Hf Hf O O Hf O O O O O O O O Hf O O O O O O Hf O O Hf O Hf Hf O Hf O Hf Hf Hf O O O Ba O Ba O O Ba O Ba", "tags": "01100000110010110111111101010010011001101110101111100110110000110000011012222112121222122211122222122121112111112111221112112121122211112221212211111111", "positions_angstrom": [[5.218, 5.362, 7.944], [1.246, 6.102, 11.468], [8.384, 3.791, 9.37], [4.324, 3.213, 6.056], [1.137, 1.319, 5.871], [6.629, 0.207, 6.074], [0.399, 10.289, 8.025], [4.559, 6.758, 7.385], [0.492, 4.323, 9.45], [3.295, 1.86, 12.453], [2.836, 3.386, 5.414], [2.194, 7.564, 6.601], [0.895, 8.055, 9.8], [7.838, 1.337, 8.191], [0.971, 2.811, 9.124], [9.404, 6.2, 10.034], [4.456, 1.588, 6.184], [9.21, 9.384, 9.865], [6.627, 8.764, 14.368], [7.772, 2.252, 14.426], [5.298, 5.435, 9.598], [4.614, 9.692, 9.38], [3.869, 0.119, 10.524], [6.781, 2.088, 11.711], [0.028, 6.51, 5.453], [-0.072, 10.559, 12.023], [10.154, 7.907, 7.606], [0.105, 7.012, 10.784], [5.563, 3.87, 5.179], [4.366, 4.037, 7.478], [2.557, 2.974, 11.544], [4.326, 9.26, 6.233], [7.028, 4.199, 5.881], [9.528, 4.905, 9.067], [9.891, 7.9, 11.912], [3.38, 8.829, 8.597], [7.637, 2.713, 6.09], [5.475, 8.617, 10.127], [5.733, 0.971, 12.235], [1.472, 2.885, 6.15], [2.568, 6.067, 13.58], [7.97, 9.504, 12.294], [7.935, 9.584, 13.93], [0.607, 7.782, 6.283], [1.206, 5.309, 12.937], [0.201, 0.11, 6.404], [9.398, 9.471, 11.52], [5.197, 5.33, 12.441], [9.168, 2.77, 15.067], [7.592, 2.822, 12.916], [3.618, 9.793, 13.038], [1.792, 2.91, 7.742], [9.182, 0.542, 6.093], [5.082, 4.548, 10.966], [8.553, 2.154, 9.361], [9.522, 5.233, 7.503], [6.018, 3.279, 10.934], [1.853, 2.234, 10.317], [10.381, 8.952, 8.839], [7.81, 1.194, 6.589], [5.103, 0.162, 6.626], [3.623, 8.076, 7.172], [10.127, 1.931, 9.118], [7.923, 1.551, 10.714], [5.194, 0.178, 8.233], [0.514, 9.245, 5.569], [6.644, 5.122, 7.176], [0.252, 3.848, 5.677], [9.777, 5.136, 5.915], [4.155, 0.466, 12.102], [1.464, 3.714, 12.514], [8.309, 4.967, 5.194], [6.432, 2.73, 15.182], [4.368, 8.454, 20.44], [4.369, 5.735, 20.255], [0.871, 6.989, 21.837], [0.87, 5.736, 20.255], [2.709, 7.116, 18.029], [7.851, 5.945, 18.069], [4.366, 1.734, 21.829], [4.623, 9.684, 16.506], [2.616, 0.441, 22.193], [2.593, 10.273, 18.481], [6.117, 9.572, 20.726], [-0.882, 4.327, 20.743], [0.865, 3.209, 20.447], [4.185, 5.214, 14.341], [6.114, 2.881, 22.263], [7.865, 1.734, 21.831], [7.867, 3.212, 20.45], [0.519, 10.021, 16.317], [2.629, 3.549, 16.704], [6.379, 1.682, 17.986], [6.117, 8.136, 22.259], [0.861, 0.485, 20.242], [7.872, 5.74, 20.261], [7.864, 0.487, 20.242], [0.87, 8.456, 20.439], [0.863, 4.676, 16.615], [-0.885, 2.88, 22.264], [4.366, 0.483, 20.241], [2.711, 4.542, 18.551], [2.617, 4.324, 20.736], [0.733, 0.502, 17.992], [-0.843, 4.597, 18.599], [4.318, 6.027, 18.221], [2.619, 8.137, 22.258], [0.856, 6.16, 18.03], [5.946, 3.34, 17.023], [-0.737, 3.422, 16.926], [0.634, 7.288, 16.381], [4.5, 4.806, 16.489], [4.368, 6.988, 21.838], [6.056, 4.576, 18.652], [9.23, 8.814, 14.551], [1.161, 2.149, 16.852], [6.114, 0.439, 22.198], [2.621, 5.692, 22.21], [7.944, 7.049, 16.286], [6.12, 9.741, 18.674], [9.374, 1.726, 17.912], [2.618, 9.572, 20.722], [7.847, 4.303, 16.83], [6.016, 7.071, 17.976], [6.119, 5.693, 22.216], [3.129, 3.625, 14.797], [7.869, 8.458, 20.448], [-0.845, 9.728, 18.551], [7.864, 0.367, 18.209], [4.368, 3.208, 20.444], [-0.874, 5.693, 22.219], [0.864, 1.734, 21.83], [4.764, 6.912, 15.142], [4.506, 0.394, 18.067], [6.172, 8.371, 16.304], [7.754, 9.668, 16.653], [-0.881, 9.574, 20.724], [-0.887, 0.439, 22.199], [7.871, 6.991, 21.844], [-0.925, 8.467, 16.614], [6.117, 4.326, 20.741], [-0.981, 7.114, 18.307], [2.615, 2.882, 22.259], [-0.878, 8.137, 22.257], [2.605, 8.496, 15.333], [7.964, 0.658, 14.331], [8.163, 6.378, 13.709], [4.059, 2.216, 17.255], [10.364, 5.439, 13.718], [3.613, 7.718, 11.435], [3.502, 4.118, 10.888], [0.723, 1.228, 13.952]]}, "run_times": ["melt and quench of 2 cells with the learned potential PET-MAD, 64 runs (152 atoms): 2,449 to 5,325 s each on 4 vCPUs (AMD EPYC, Intel Xeon).", "r²SCAN relaxation, 127 runs (152 atoms): 85 to 1,193 s each on 16 vCPUs (AMD EPYC, Intel Xeon).", "HSE06 single point, 4 runs (152 atoms): 328 to 542 s each on 16 vCPUs (AMD EPYC)."]}